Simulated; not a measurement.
{"material": "AlN with La on 8.33% of the cation sites, stress-free", "series": ["AlN with 4 X on cation sites, in a cell of 48 formula units, stress-free: the element X changes", "AlN with n La on cation sites, in a cell of 48 formula units, stress-free: the number n changes", "Wurtzites with 4 La on cation sites, in a cell of 48 formula units, stress-free: the host changes", "AlN with 4 La on cation sites, in a cell of 48 formula units, stress-free: the dopants' arrangement changes"], "method": "Plane-wave PAW DFT in our DFT code, with static nuclei, in a neutral periodic cell of 48 formula units, Al44La4N48. Structures were searched with the learned potential PET-MAD, which also proposed the steps, and relaxed on r²SCAN+rVV10's forces at the k-point (¼, ¼, ¼). Values in r²SCAN, PBEsol and LDA are each relaxed again in that functional, on its own lattice, and HSE06's are single points on the r²SCAN+rVV10 structures. Energies, gaps and charges are taken on four k-points that include Γ, after a search for lower electronic states, which also tries spin in the main method, and in the others if the gap is narrow. A gap is between the last filled and the first empty level there, a defect's included. The smooth cutoff is centred at 570 eV, or 510 eV in HSE06. The cell's size and c/a are free, and it keeps its hexagonal or cubic shape. The cations are in one fixed quasi-random arrangement. Coordinations are Hoppe's effective ones, with their weighted bond lengths. The layered structure is the wurtzite's own cell, relaxed with each column's mean buckling held at zero, so it needn't be a minimum. Rock salt and zinc blende have a quasi-random arrangement of their own. Two cells' levels are lined up by the mean electrostatic potential at their N atoms. There is no vibrational, surface or interface energy.", "known_errors": ["The checks against measurements give mean differences, for r²SCAN+rVV10 unless another method is named. Our marks were set beforehand. A value's is in brackets, and changes between compositions or stresses have to be within 50% of their size, with 80% going the right way.", "The lattice constant a, against AlScN and GaScN films: 0.8% off on 13 values (mark 1%); the changes are 31% off; 9 of 9 go the right way. This met our marks.", "The ratio c/a, against AlScN, AlBN, GaScN and ZnMgO films: 0.9% off on 20 values (mark 1.5%); the changes are 33% off; 12 of 12 go the right way. This met our marks.", "The HSE06 gap, against AlScN, AlBN, AlYN and ZnMgO films: 12% off on 13 values (mark 10%); the changes are 39% off; 7 of 8 go the right way. This missed our marks.", "The dopant's share past which rock salt is lower than wurtzite, against where it first appears in films: 33% off on 4 values (mark 25%). This missed our marks. It's 49% against 35 to 40% in AlScN, 37% against 58% in ZnMgO, and 19% against 30% in AlCrN.", "Other dopants weren't checked, nor the effects of vacancies or strain.", "VASP's r²SCAN+rVV10 differs by 1% on 7 energies (of 339 meV per formula unit on average).", "In undoped crystals, on 33 energies (of 350 meV per formula unit on average), the differences from the RPA are 3% for r²SCAN+rVV10, 5% for r²SCAN, 9% for PBEsol, 6% for LDA and 4% for HSE06.", "A doped cell's stress-free phases are searched twice, the second time harder. So a lower form may remain.", "Another quasi-random arrangement of the dopants changed 36 energies between phases by 5% on average, and 27 meV per formula unit at most."], "energy_over_the_wurtzite_phase_meV_per_formula_unit": {"layered hexagonal (held flat)": {"r²SCAN+rVV10": 274.5, "r²SCAN": 282.4, "PBEsol": 227.5, "LDA": 229.8, "HSE06": 268.6, "methods_agree_on_the_sign": "yes"}, "rock salt": {"r²SCAN+rVV10": 436.3, "r²SCAN": 471.4, "PBEsol": 334.2, "LDA": 329.8, "HSE06": 430.7, "methods_agree_on_the_sign": "yes"}, "zinc blende": {"r²SCAN+rVV10": 43.4, "r²SCAN": 44.0, "PBEsol": 41.6, "LDA": 41.5, "HSE06": 48.9, "methods_agree_on_the_sign": "yes"}}, "lowest_of_these": {"r²SCAN+rVV10": "wurtzite", "r²SCAN": "wurtzite", "PBEsol": "wurtzite", "LDA": "wurtzite", "HSE06": "wurtzite"}, "changes": {"from": "AlN, stress-free", "the layered hexagonal (held flat) phase's energy over the wurtzite phase's, in meV per formula unit": {"r²SCAN+rVV10": 57.1, "r²SCAN": 55.0, "PBEsol": 42.8, "LDA": 48.6, "HSE06": 52.7, "methods_agree_on_the_sign": "yes"}, "the rock salt phase's energy over the wurtzite phase's, in meV per formula unit": {"r²SCAN+rVV10": 135.4, "r²SCAN": 129.2, "PBEsol": 125.5, "LDA": 135.8, "HSE06": 140.3, "methods_agree_on_the_sign": "yes"}, "the zinc blende phase's energy over the wurtzite phase's, in meV per formula unit": {"r²SCAN+rVV10": -4.5, "r²SCAN": -4.3, "PBEsol": -2.9, "LDA": -3.6, "HSE06": -3.4, "methods_agree_on_the_sign": "yes"}, "the wurtzite phase's gap, in eV": {"r²SCAN+rVV10": -1.49, "r²SCAN": -1.48, "PBEsol": -1.34, "LDA": -1.51, "HSE06": -1.4, "methods_agree_on_the_sign": "yes"}, "the wurtzite phase's last filled and first empty levels, in eV": {"HSE06": [0.62, -0.78]}}, "phases": {"wurtzite": {"search": "PET-MAD relaxed 51 starts, of which 51 kept this phase, and r²SCAN+rVV10 refined 2.", "r²SCAN+rVV10": {"a_A": 3.179, "c_A": 5.075, "c_over_a": 1.596, "mean_u": 0.3828, "least_and_most_buckling_of_a_column_A": [0.36, 0.69], "volume_per_cation_site_A3": 22.21, "by_element": {"Al": {"coordination": 4.0, "bond_A": 1.904, "bader_charge_e": 2.49}, "La": {"coordination": 4.1, "bond_A": 2.314, "bader_charge_e": 1.81}, "N": {"coordination": 3.7, "bond_A": 1.908, "bader_charge_e": -2.44}}}, "r²SCAN": {"a_A": 3.184, "c_A": 5.082}, "PBEsol": {"a_A": 3.187, "c_A": 5.077}, "LDA": {"a_A": 3.162, "c_A": 5.038}, "gap_eV": {"r²SCAN+rVV10": 3.4, "r²SCAN": 3.42, "PBEsol": 2.77, "LDA": 2.91, "HSE06": 4.23}}, "layered hexagonal (held flat)": {"r²SCAN+rVV10": {"a_A": 3.366, "c_A": 4.331, "c_over_a": 1.287, "mean_u": 0.5, "least_and_most_buckling_of_a_column_A": [0.0, 0.0], "volume_per_cation_site_A3": 21.25, "by_element": {"Al": {"coordination": 4.3, "bond_A": 1.946, "bader_charge_e": 2.51}, "La": {"coordination": 4.9, "bond_A": 2.323, "bader_charge_e": 1.78}, "N": {"coordination": 4.0, "bond_A": 1.949, "bader_charge_e": -2.45}}}, "r²SCAN": {"a_A": 3.369, "c_A": 4.341}, "PBEsol": {"a_A": 3.38, "c_A": 4.313}, "LDA": {"a_A": 3.355, "c_A": 4.272}, "gap_eV": {"r²SCAN+rVV10": 2.88, "r²SCAN": 2.91, "PBEsol": 2.4, "LDA": 2.5, "HSE06": 3.63}, "last_filled_and_first_empty_levels'_shifts_from_the_wurtzite_phase_eV": {"HSE06": [0.66, 0.05]}}, "rock salt": {"search": "PET-MAD relaxed 51 starts, of which 51 kept this phase, and r²SCAN+rVV10 refined 2.", "r²SCAN+rVV10": {"a_A": 4.216, "volume_per_cation_site_A3": 18.73, "by_element": {"Al": {"coordination": 5.2, "bond_A": 2.01, "bader_charge_e": 2.52}, "La": {"coordination": 6.3, "bond_A": 2.424, "bader_charge_e": 1.8}, "N": {"coordination": 4.9, "bond_A": 2.013, "bader_charge_e": -2.46}}}, "r²SCAN": {"a_A": 4.224}, "PBEsol": {"a_A": 4.213}, "LDA": {"a_A": 4.179}, "gap_eV": {"r²SCAN+rVV10": 2.76, "r²SCAN": 2.77, "PBEsol": 2.39, "LDA": 2.37, "HSE06": 3.43}, "last_filled_and_first_empty_levels'_shifts_from_the_wurtzite_phase_eV": {"HSE06": [0.4, -0.4]}}, "zinc blende": {"search": "PET-MAD relaxed 51 starts, of which 51 kept this phase, and r²SCAN+rVV10 refined 2.", "r²SCAN+rVV10": {"a_A": 4.462, "volume_per_cation_site_A3": 22.21, "by_element": {"Al": {"coordination": 4.0, "bond_A": 1.904, "bader_charge_e": 2.48}, "La": {"coordination": 4.0, "bond_A": 2.311, "bader_charge_e": 1.79}, "N": {"coordination": 3.7, "bond_A": 1.907, "bader_charge_e": -2.43}}}, "r²SCAN": {"a_A": 4.468}, "PBEsol": {"a_A": 4.469}, "LDA": {"a_A": 4.434}, "gap_eV": {"r²SCAN+rVV10": 3.13, "r²SCAN": 3.17, "PBEsol": 2.54, "LDA": 2.57, "HSE06": 3.84}, "last_filled_and_first_empty_levels'_shifts_from_the_wurtzite_phase_eV": {"HSE06": [-0.05, -0.44]}}}, "r²SCAN+rVV10_structure_of_the_wurtzite_phase": {"cell_A": [[9.538, 0.0, 0.0], [0.0, 11.014, 0.0], [0.0, 0.0, 10.149]], "fractional_positions": {"Al": "0.9976 0.0036 0.0002; 0.1635 0.2514 0.9988; 0.0022 0.1676 0.2495; 0.1548 0.4153 0.2441; 0.9921 0.9983 0.4990; 0.1568 0.2534 0.4971; 0.9992 0.1669 0.7481; 0.1576 0.4193 0.7590; 0.9964 0.5016 0.0003; 0.1624 0.7501 0.0026; 0.0038 0.6689 0.2488; 0.1575 0.9168 0.2424; 0.9908 0.4976 0.5007; 0.1563 0.7559 0.4984; 0.0023 0.6647 0.7502; 0.1586 0.9151 0.7613; 0.3314 0.0009 0.9990; 0.5012 0.2450 0.0113; 0.3282 0.1754 0.2439; 0.5113 0.4052 0.2407; 0.5108 0.2427 0.4867; 0.3291 0.1577 0.7569; 0.3282 0.5046 0.0134; 0.4945 0.7538 0.9924; 0.3262 0.6839 0.2469; 0.5013 0.9225 0.2388; 0.5072 0.7554 0.5122; 0.3230 0.6749 0.7579; 0.5015 0.9166 0.7613; 0.6701 0.0015 0.9981; 0.8338 0.2494 0.9984; 0.6734 0.1614 0.2484; 0.8384 0.4086 0.2512; 0.6782 0.9932 0.4963; 0.8337 0.2472 0.4979; 0.6677 0.1539 0.7437; 0.8405 0.4144 0.7515; 0.6719 0.4967 0.0049; 0.8407 0.7548 0.9931; 0.8425 0.9222 0.2474; 0.6832 0.4957 0.5078; 0.8381 0.7503 0.5123; 0.6732 0.6696 0.7477; 0.8370 0.9174 0.7508", "La": "0.3369 0.0006 0.4958; 0.4975 0.4030 0.7563; 0.3325 0.5006 0.4825; 0.6648 0.6747 0.2539", "N": "0.0005 0.0081 0.1863; 0.1625 0.2525 0.1841; 0.9982 0.1619 0.4407; 0.1296 0.4055 0.4262; 0.0005 0.0019 0.6901; 0.1683 0.2513 0.6914; 0.9996 0.1679 0.9366; 0.1636 0.4178 0.9486; 0.9947 0.5035 0.1874; 0.1617 0.7513 0.1877; 0.9966 0.6623 0.4415; 0.1344 0.9089 0.4263; 0.9992 0.4987 0.6906; 0.1609 0.7558 0.6899; 0.0016 0.6650 0.9372; 0.1611 0.9164 0.9496; 0.3286 0.0061 0.1972; 0.5041 0.2388 0.1941; 0.3293 0.2041 0.4253; 0.5398 0.4029 0.4338; 0.3274 0.9917 0.7272; 0.4957 0.2062 0.6693; 0.3335 0.1711 0.9450; 0.4954 0.4162 0.9827; 0.3317 0.5048 0.2089; 0.4710 0.7684 0.1712; 0.3348 0.7086 0.4334; 0.5366 0.9017 0.4221; 0.3051 0.5156 0.7107; 0.4965 0.7517 0.7018; 0.3281 0.6689 0.9449; 0.5033 0.9214 0.9456; 0.6729 0.9991 0.1849; 0.8374 0.2454 0.1886; 0.6751 0.1564 0.4360; 0.8359 0.4117 0.4400; 0.6693 0.9899 0.6881; 0.8304 0.2477 0.6887; 0.6652 0.1685 0.9359; 0.8346 0.4141 0.9388; 0.6767 0.4759 0.1851; 0.8635 0.7671 0.1763; 0.6696 0.6639 0.4830; 0.8365 0.9105 0.4389; 0.6922 0.5075 0.6926; 0.8410 0.7537 0.6990; 0.6676 0.6670 0.9466; 0.8345 0.9211 0.9369"}}, "run_times": ["one phase's search with PET-MAD, and its r²SCAN+rVV10 relaxations in our DFT code, 3 runs (96 atoms): 157 to 181 s each on 4 vCPUs (AMD EPYC).", "one phase's search with PET-MAD, and its r²SCAN+rVV10 relaxations in our DFT code, 3 runs (96 atoms): 126 to 177 s each on 8 vCPUs (AMD EPYC).", "one route's r²SCAN+rVV10 relaxations and elastic bands in our DFT code, with starts and steps from PET-MAD (96 atoms): 726 s on 4 vCPUs (AMD EPYC).", "r²SCAN+rVV10 single points in our DFT code, with a search for lower electronic states and Bader charges (96 atoms): 241 s on 16 vCPUs (Intel Xeon).", "the phases, bands and saddle relaxed again in r²SCAN, in our DFT code, with steps from PET-MAD (96 atoms): 311 s on 8 vCPUs (AMD EPYC).", "r²SCAN single points in our DFT code, with a search for lower electronic states (96 atoms): 63 s on 16 vCPUs (AMD EPYC).", "the phases, bands and saddle relaxed again in PBEsol, in our DFT code, with steps from PET-MAD (96 atoms): 465 s on 8 vCPUs (AMD EPYC).", "PBEsol single points in our DFT code, with a search for lower electronic states (96 atoms): 47 s on 16 vCPUs (AMD EPYC).", "the phases, bands and saddle relaxed again in LDA, in our DFT code, with steps from PET-MAD (96 atoms): 401 s on 8 vCPUs (AMD EPYC).", "LDA single points in our DFT code, with a search for lower electronic states (96 atoms): 39 s on 16 vCPUs (AMD EPYC).", "HSE06 single points in our DFT code, with a search for lower electronic states (96 atoms): 34 s on one H200."]}